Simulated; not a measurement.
{"formula": "Au4Br3Cl", "space_group": "Cmm2", "property": "orbital make-up of the electronic states", "method": {"name": "r²SCAN+rVV10, with Löwdin's projections of the states", "program": "our DFT code", "known_error": "In our tests on 61 crystals, our DFT code and VASP agreed within 0.05 eV on a centre and 1 point on a share nine times in ten, but another choice of orbitals often changes a share by 10 to 60% of itself, and typically moves a centre by 0.1 eV, or by 0.3 for an early metal's d and 0.7 for a metal's p."}, "notes": ["Our DFT code projects the states on free atoms' orbitals, made orthogonal by Löwdin's method, and our own script averages over energy, so counts and shares are approximate.", "A shell's centre is the mean energy of the middle 80% of its filled states, over all its element's atoms, and its marks are the means around their 10% and 90% points. Its count includes its share of the bonds, so a formally empty shell has one too.", "Energies are from the valence-band top, and states are counted down to −12 eV, or −17 for Br 4p and Cl 3p. A shell may have gaps between its marks, so its centre is a mean and needn't be a level. Weight in a distant band can pull a mark far out, and the centre too.", "The shares of the highest filled and the lowest empty state are means over any states that are degenerate with them. Those within 0.3 eV can differ, since a flatter band nearby can outweigh that state.", "These states are calculated without spin–orbit coupling, which would split Au 5d and Br 4p.", "The remaining notes are on the crystal's structure and ground state.", "In our tests on compounds of Rh, Ir, Pd, Pt or Au with oxygen or a halogen, the gap in r²SCAN+rVV10 was typically 30 to 50% narrower than HSE06's, which may itself be too wide."], "caution": "Some of these results are doubtful; see the notes after them.", "values": {"filled_shells": {"Au 5d": {"electrons_per_atom": 9.7, "centre_eV": -3.38, "lower_mark_eV": -5.3, "upper_mark_eV": -1.6}, "Br 4p": {"electrons_per_atom": 5.3, "centre_eV": -3.57, "lower_mark_eV": -6.1, "upper_mark_eV": -1.3}, "Cl 3p": {"electrons_per_atom": 5.4, "centre_eV": -4.22, "lower_mark_eV": -6.5, "upper_mark_eV": -1.7}}, "shares_within_0.3_eV_of_the_valence_band_top_percent": {"Au 5d": 57, "Br 4p": 29, "Cl 3p": 5, "the rest": 9}, "shares_within_0.3_eV_of_the_conduction_band_bottom_percent": {"Br 4p": 28, "Au 5d": 20, "Cl 3p": 8, "the rest": 44}, "shares_of_the_highest_filled_state_percent": {"Au 5d": 48, "Br 4p": 48, "Cl 3p": 1, "the rest": 3}, "shares_of_the_lowest_empty_state_percent": {"Br 4p": 27, "Au 5d": 24, "Cl 3p": 8, "the rest": 41}}, "structure": {"cell": {"a": 5.888, "b": 5.912, "c": 12.176}, "sites": [["Au", "4d", 0.2505, 0, 0], ["Au", "4e", 0, 0.2503, 0.4865], ["Br", "2a", 0, 0, 0.163], ["Br", "2a", 0, 0, 0.6481], ["Br", "2b", 0, 0.5, 0.8361], ["Cl", "2b", 0, 0.5, 0.3357]], "relaxed_in": "r²SCAN+rVV10", "starting_structure": "a calculated one from the Open Quantum Materials Database"}, "ground_state": {"method": "r²SCAN+rVV10", "program": "our DFT code", "energy_above_hull_meV_per_atom": 12, "magnetic_order": "none"}, "notes_on_the_results": {"notes": ["The rest of the states lies in shells that aren't named, such as most elements' outer s, or in no orbital, as between the atoms. At the conduction-band bottom it is so large that the named shells are a poor description. Most metals' empty p shells aren't projected on, so their neighbours' counts and shares take in part of that weight."]}, "run_times": {"this_property": ["Our DFT code, r²SCAN+rVV10 single point with density of states (8 atoms, 108 k-points, 845-point k-mesh for the density of states): 23 s on 16 vCPUs (Intel Xeon)."]}}